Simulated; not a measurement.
{"formula": "PtS2", "space_group": "P-3m1", "property": "point defect", "of": {"defect": "Br on S's site"}, "method": {"name": "r²SCAN+rVV10 supercell at one k-point, searched from several starting structures in PBEsol, corrected for its size, and set against HSE06's band edges", "program": "VASP 6.6.1, with our DFT code for the band edges and the permittivity, and pydefect 0.10.1 for the correction", "known_error": "Twenty donors' levels were 0.15 eV from measured ones on average, but the seven deeper than 0.1 eV were 0.4 off and the worst 1.4; formation energies were 0.5 eV off for Schottky and Frenkel pairs, nearly all in halides, and a like calculation of neutral oxygen vacancies was 0.8 eV off."}, "notes": ["Charges from +1 to −1 were calculated, in a supercell of 54 atoms whose images lie 10.7 Å apart. There, at one mean-value k-point, away from Γ, VASP relaxed eight defect structures with PBEsol, and then, with r²SCAN+rVV10, the best at each charge that the defect held. A relaxation stops, often at its first step in the second functional, once it is predicted to gain under 4 meV more in the first or 8 meV in the second, and that gain is counted. One that runs out of steps may have up to 50 meV left. The size correction (after Kumagai and Oba) uses a static permittivity of 9.9 to 19.4 by axis.", "This method has missed carriers that trap themselves on low-spin Co in its oxides, so it may miss one on Pt here, and a level near a band edge may in truth be deeper.", "Br₂ is taken as no richer than at 1000 K and 1 bar, and all else is at 0 K.", "Only the nearest neighbours are listed, so longer bonds may be left out."], "caution": "Some of these results are doubtful; see the notes after them.", "values": {"host_band_gap_eV": 1.22, "stable_charges": [1, 0], "transition_levels": [{"charges": "+1/0", "above_valence_band_eV": 0.98, "below_conduction_band_eV": 0.24}], "formation_energy_with_fermi_level_at_valence_band_top_eV": {"+1": 1.18, "0": 2.16}, "formation_energy_with_fermi_level_in_mid_gap_eV": 1.79, "growth_for_these_energies": {"favours_the_defect": "most", "chemical_potentials_from_elements_at_0_K_eV": {"Br": -1.08, "S": -0.3}, "in_equilibrium_with": ["Br₂ gas at 1000 K and 1 bar", "solid PtS from the Materials Project"]}, "unpaired_electrons": {"+1": 0, "0": 1}}, "structure": {"cell": {"a": 3.552, "c": 5.127}, "sites": [["Pt", "1a", 0, 0, 0], ["S", "2d", "1/3", "2/3", 0.2391]], "relaxed_in": "r²SCAN+rVV10", "starting_structure": "a measured one from the Crystallography Open Database"}, "ground_state": {"method": "r²SCAN+rVV10", "program": "our DFT code", "energy_above_hull_meV_per_atom": 0, "magnetic_order": "none"}, "notes_on_the_results": {"notes": ["Aligned by the mean electrostatic potential, HSE06's valence-band top lies 0.21 eV below r²SCAN+rVV10's, and its conduction-band bottom 0.23 eV above r²SCAN+rVV10's, whose gap is 0.77 eV with the supercell's settings. These values leave out spin–orbit coupling, which widens the ground state's gap by 0.05 eV. Unless it is said below, a deep level stays put while those edges move, so its depth changes by that edge's shift.", "At a charge of 0 the electron has a wide orbital made of the band's own states, so that electron's energy is counted from the conduction-band bottom, and moves with it from r²SCAN to HSE06.", "At a charge of +1, it has 3 Pt at 2.57 Å, where S had 3 Pt at 2.39 Å. At a charge of 0, with one unpaired electron and 57% of the atoms' spin on one Pt and one S, it has 3 Pt at 2.56 to 2.75 Å and 1 S at 3.12 Å, where S had 3 Pt at 2.39 Å, and lies 0.3 Å off the site.", "The following capture's numbers are only for information, and aren't settled, since a carrier has a wide orbital, which so small a cell confines. At a charge of 0 the defect can capture a hole from the valence-band top, which frees 0.98 eV. The atoms then move, by 2.0 amu^½ Å in mass-weighted distance, and give 0.19 eV to phonons, so the emission peaks at 0.80 eV. By the forces that set off that motion, the phonons' mean energy is 28 meV, and so the Huang–Rhys factor is 6.6. That makes the band 0.17 eV wide at half its height in the cold, and 0.24 eV at 300 K. The two states' parabolas cross 0.85 eV up, which is the classical barrier to capture without light. Any error in HSE06's gap passes into these energies.", "With the Fermi level at the valence-band top, the formation energy is 3.53 eV at a charge of −1. By these runs that charge is never stable, and in a larger cell the defect may not keep it.", "The remaining notes are on the crystal's structure and ground state.", "At its size, the gap in r²SCAN+rVV10 is typically 20 to 40% too narrow, by our tests, and can be under half the real one."]}, "run_times": {"this_property": ["Our DFT code, r²SCAN single point, 2 runs (3 atoms): 2 s (240 k-points) and 7 s (864 k-points) on 4 vCPUs (Intel Xeon).", "Our DFT code, r²SCAN single point with band energies, 4 runs (3 atoms): from 2 s (384 k-points, bands at 4 k-points) to 11 s (450 k-points, bands at 232 k-points) on 4 vCPUs, summing to 23 s.", "Our DFT code, HSE06 single point with band energies (3 atoms, 288 k-points, bands at 3 k-points): 16 s on 16 vCPUs (AMD EPYC).", "Our DFT code, HSE06 single point (3 atoms, 288 k-points): 7 s on 16 vCPUs (AMD EPYC).", "Our DFT code, r²SCAN DFPT Γ-point phonons, permittivity and Born charges with their ground state (3 atoms, 450 k-points, 576-point k-mesh for the field's response in a reduced basis): 79 s on 4 vCPUs (AMD EPYC).", "pydefect, finite-size charge corrections, 10 runs: 2 to 3 s each on 4 vCPUs, summing to 23 s.", "Its runs, timed or not, include those on the perfect crystal, and any on an element, but not those behind its hull of competing phases."]}}